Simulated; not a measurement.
{"formula": "Cu2ZnSiSe4", "space_group": "I-4", "property": "Pockels effect", "method": {"name": "r²SCAN perturbation theory for χ⁽²⁾, the Raman tensors, the Born charges and the vibrations at Γ, in a clamped cell at 0 K and at low optical frequency", "program": "The DFT code, with our own scripts for combining those by Veithen, Gonze and Ghosez's formula", "known_error": "In our tests on three crystals whose gaps in r²SCAN are under 1.5 eV, CdSe's r was 0.9 times the measured one, GaAs's 1.4 times, and CuCl's had the wrong sign."}, "notes": ["r is in Voigt's notation, with x, y and z along a, b and c. Symmetry gives the entries that aren't listed, and all change sign in the inverted crystal.", "Each largest value is over all polarisations of the light and directions of the field. The field's sense, which isn't given, is the one that makes r positive, and its parts' signs follow that.", "A field E changes the refractive index n by −n³rE/2.", "Copper's filled 3d levels lie too high in r²SCAN, which often makes the gap far too narrow, so the electrons' response may be several times too large.", "The remaining notes are on the crystal's structure and ground state.", "r²SCAN puts Cu's and Ag's filled d levels too high, so such a compound's gap is typically 0.6 to 1.1 eV too narrow, and can close."], "structure": {"cell": {"a": 5.56, "c": 10.938}, "sites": [["Cu", "2a", 0, 0, 0], ["Cu", "2c", 0, 0.5, 0.25], ["Zn", "2b", 0, 0, 0.5], ["Si", "2d", 0, 0.5, 0.75], ["Se", "8g", 0.2368, 0.2553, 0.8709]], "relaxed_in": "r²SCAN", "starting_structure": "a calculated one from the Materials Project"}, "values": {"largest_r_pm_per_V": 2.71, "largest_n3r_pm_per_V": 65.5, "largest_n3r_over_the_permittivity_along_the_field_pm_per_V": 6.26, "of_the_largest_r": {"light_polarised": "at θ = 52° from z and φ = 29° from x", "field": "at θ = 61° from z and φ = 26° from x", "electrons_part_pm_per_V": 2.28, "ions_part_pm_per_V": 0.43, "clamped_permittivity_along_the_field": 10.5, "vibrations_that_give_most": [{"frequency_cm-1": 215, "part_pm_per_V": 0.42, "kinetic_energy": "58% on Se and 40% on Zn"}, {"frequency_cm-1": 188, "part_pm_per_V": 0.22, "kinetic_energy": "69% on Se and 27% on Cu"}, {"frequency_cm-1": 104, "part_pm_per_V": -0.15, "kinetic_energy": "39% on Se, 27% on Cu and 27% on Zn"}]}, "r_pm_per_V": {"r41": 2.0, "r63": 1.77, "r51": 1.41, "r13": 1.15}, "electrons_parts_pm_per_V": {"r41": 1.49, "r63": 1.48, "r51": 1.33, "r13": 1.32}, "ions_parts_pm_per_V": {"r41": 0.5, "r63": 0.29, "r51": 0.08, "r13": -0.17}, "refractive_indices_for_light_polarised": {"across c": 2.895, "along c": 2.885}}, "ground_state": {"method": "r²SCAN", "program": "dft", "energy_above_hull_meV_per_atom": 0, "magnetic_order": "none"}, "notes_on_the_results": {"notes": ["The electrons' response keeps r²SCAN's own gap, which is about 1.1 eV on its k-mesh, though a mesh can miss the band edges. The cell is clamped, as above its acoustic resonances, so the part that a piezoelectric strain adds is left out.", "The product n³r is largest for about the same light and field as r.", "The ratio of n³r to the clamped permittivity along the field is largest for about the same light and field as r."]}, "run_times": {"this_property": ["r²SCAN DFPT Raman tensors and χ⁽²⁾ with their ground state (8 atoms, 4×4×4 k-mesh, 10×10×10 k-mesh for the density and further k-points of its own for the field's response): 26 min on 16 vCPUs (AMD EPYC).", "r²SCAN DFPT Γ-point phonons, permittivity and Born charges with their ground state (8 atoms, 128 k-points, 432-point k-mesh for the density and further k-points of its own for the field's response): 71 s on 16 vCPUs (AMD EPYC).", "Together these used 7.4 vCPU-hours."]}}